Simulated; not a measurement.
{"formula": "Cs2Th(AsO4)2", "space_group": "I4_1/amd", "property": "point defect", "of": {"defect": "Th vacancy"}, "method": {"name": "r²SCAN supercell at one k-point, searched from several starting structures in PBEsol, corrected for its size, and set against HSE06's band edges", "program": "VASP 6.6.1, with our DFT code for the band edges and the permittivity, and pydefect 0.10.1 for the correction"}, "notes": ["Only the nearest neighbours are listed, so longer bonds may be left out.", "The remaining notes are on the crystal's structure and ground state.", "The gap in r²SCAN is typically 20 to 30% too narrow, by our tests."], "caution": "Some of these results are doubtful; see the notes after them.", "values": {"stable_charges": null, "transition_levels": null, "formation_energy_with_fermi_level_at_valence_band_top_eV": null, "formation_energy_with_fermi_level_in_mid_gap_eV": null}, "structure": {"origin_choice": 2, "cell": {"a": 7.367, "c": 18.557}, "sites": [["Cs", "8c", 0, 0, 0], ["Th", "4b", 0, 0.25, 0.375], ["As", "8e", 0, 0.25, 0.1995], ["O", "16h", 0, 0.0663, 0.605], ["O", "16h", 0, 0.0729, 0.2573]], "relaxed_in": "r²SCAN", "starting_structure": "a measured one from the Crystallography Open Database"}, "ground_state": {"method": "r²SCAN", "program": "our DFT code", "energy_above_hull_meV_per_atom": 0, "magnetic_order": "none"}, "notes_on_the_results": {"notes": ["Charges from +2 to −4 were calculated, in a supercell of 52 atoms whose images lie 10.4 Å apart. There, at one mean-value k-point, away from Γ, VASP relaxed 33 defect structures with PBEsol, and then, with r²SCAN, the best at each charge that the defect held. A relaxation stops, often at its first step in the second functional, once it is predicted to gain under 4 meV more in the first or 8 meV in the second, and that gain is counted. One that runs out of steps may have up to 50 meV left. The size correction (after Kumagai and Oba) uses a static permittivity taken as 9.8 to 19.2 by axis. In our DFT code's perturbation theory with r²SCAN a polar vibration is too near zero in frequency to fix the permittivity, and that vibration is taken as real and very soft.", "The band edges are HSE06's, by our DFT code, 5.4 eV apart. Aligned by the mean electrostatic potential, HSE06's valence-band top lies 0.80 eV below r²SCAN's, and its conduction-band bottom 0.22 eV above r²SCAN's, whose gap is 4.35 eV with the supercell's settings. These values leave out spin–orbit coupling, which hardly changes the ground state's gap. Unless it is said below, a deep level stays put while those edges move, so its depth changes by that edge's shift.", "The defect's levels aren't settled, since at a charge of +2, +1, 0, −1, −2 and −3 the whole cell rearranged. Started from the same rearrangement, the perfect supercell gains nothing that matters in PBEsol, so the rearrangement is the defect's own, and reaches too far for this cell.", "The study goes on without counting those runs of the defect, so none of the numbers below is settled. That leaves no calculated state at a charge of +2 and +1, though one there may be stable. It may lie far lower, so any formation energy below may be far too high, and any charge beyond those that were calculated is a guess. As the Fermi level rises through the gap, the defect's charge goes from 0 to −1, then −4. (0/−1) lies 0.87 eV above the valence-band top and 4.50 eV below the conduction-band bottom. (−1/−4) lies 1.05 eV above the valence-band top and 4.32 eV below the conduction-band bottom. It takes more than one electron at once (negative U), and there the charge −2 lies 0.59 eV higher and −3 lies 0.16 eV higher. At a charge of 0 and −1 the hole has a wide orbital made of the band's own states, so that hole's energy is counted from the valence-band top, and moves with it from r²SCAN to HSE06. But one of the defect's orbitals is on the border between those that move with their band edge and those that don't, which leaves its acceptor level (between 0.45 and 0.87 eV above the valence-band top) and its deepest level (between 1.05 and 1.56 eV from the nearer band edge) unsettled.", "At a charge of −4, its 8 nearest O (at first 2.36 to 2.54 Å away) move by 0.2 to 0.5 Å outwards. At a charge of −1, with one unpaired electron and 60% of the atoms' spin on six O, its 8 nearest O (at first 2.36 to 2.54 Å away) move by 0.1 to 0.4 Å outwards. At a charge of 0, one O atom nearby moves 1.3 Å away from the site, and then has 1 As at 1.67 Å, while 3 other O atoms move 0.7 to 1.0 Å.", "Formation energy, not settled: 5.41 eV with the Fermi level in mid-gap (12.13 eV at the valence-band top and −5.33 eV at the conduction-band bottom), under the conditions of growth that favour the defect most, with a chemical potential, counted from the element at 0 K, of −10.91 eV for Th, in equilibrium with O₂ gas at 1000 K and 1 bar and solid CsAsO₃ (structure by analogy). Under the conditions that favour it least, it costs 2.61 eV more. Where the energy is below zero, the defect would form until it had moved the Fermi level.", "At a charge of −3 the defect can capture an electron from the conduction-band bottom, which frees 4.48 eV. Its luminescence isn't settled, since its levels aren't, so these numbers are only for information. The atoms then move, by 2.0 amu^½ Å in mass-weighted distance, and give 0.75 eV to phonons, so the emission peaks at 3.72 eV. Of that relaxation, 0.65 eV is the correction for the cell's size, mostly for the ions' polarisation beyond it. The motion and its forces are only those within the cell. By the forces that set off that motion, the phonons' mean energy is 65 meV, and so the Huang–Rhys factor is 12. That makes the band 0.52 eV wide at half its height in the cold, and 0.57 eV at 300 K. The two states' parabolas cross 4.6 eV up, which is the classical barrier to capture without light. Any error in HSE06's gap passes into these energies. This capture is at the level (−3/−4), 0.89 eV above the valence-band top and 4.48 eV below the conduction-band bottom. That isn't among the levels above, since the state at a charge of −3 misses being stable by 0.16 eV where it comes nearest. In that state, with one unpaired electron and 69% of the atoms' spin on eight O, its 8 nearest O (at first 2.36 to 2.54 Å away) move by 0.2 to 0.6 Å outwards.", "At a charge of +2, +1, 0, −1, −2 and −3 at least one starting structure didn't settle, or rearranged the whole cell, and is left out. At a charge of −2 or above, the vacancy's holes can bond the anions around it in many ways. So further starting structures brought those anions together, or moved one towards the empty site. The most promising new structures, if any, were also relaxed in r²SCAN, and count where it finds them clearly lower. A still lower one isn't ruled out. Not every starting structure settled in the search for a distortion that traps a hole at a charge of −4, so a lower state at a charge of −3 may have been missed.", "These further numbers aren't settled. States at a charge of 0, −1, −2 and −3 aren't counted, since the whole cell rearranged. If they are counted, then by r²SCAN's own states, at 0, −1, −2, −3 and −4, (0/−2) lies 1.77 eV above the valence-band top, (−2/−3) lies 2.49 eV above the valence-band top, (−3/−4) lies 2.46 eV below the conduction-band bottom and the uncounted state at a charge of −1 misses being stable by 2.22 eV. A carrier in a wide orbital is counted from its band edge there, and moves with it from r²SCAN to HSE06. The energy of so spread a hole depends on the cell. At its one k-point, the perfect crystal's highest filled level lies 0.04 eV below the valence-band top. The formation energy in mid-gap is then 5.19 eV, under the conditions of growth that favour the defect most."], "on_the_method": {"known_error": "This sort of defect wasn't checked systematically, but donors' levels deeper than 0.1 eV were 0.4 eV from measured ones on average, and anion vacancies' 0.6 eV; formation energies were 0.5 eV off for Schottky and Frenkel pairs, nearly all in halides, and a like calculation of neutral oxygen vacancies was 0.8 eV off."}}, "run_times": {"this_property": ["Our DFT code, r²SCAN single point (26 atoms, 3×3×3 k-mesh): 15 s on 4 vCPUs (Intel Xeon).", "Our DFT code, HSE06 single point with band energies (26 atoms, 9 k-points, bands at 1 k-point): 50 s on 16 vCPUs (Intel Xeon).", "Our DFT code, r²SCAN single point with band energies (26 atoms, 75 k-points, bands at 4 k-points): 23 s on 4 vCPUs (Intel Xeon).", "Our DFT code, r²SCAN DFPT Γ-point phonons, permittivity and Born charges with their ground state (26 atoms, 3×3×3 k-mesh, further k-points of its own for the field's response): 60 s on 16 vCPUs (AMD EPYC).", "pydefect, finite-size charge corrections, 43 runs: 2 to 4 s each on 4 vCPUs, summing to 1.8 min.", "Its runs, timed or not, include those on the perfect crystal, and any on an element, but not those behind its hull of competing phases."]}}